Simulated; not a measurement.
{"formula": "La2Ag3Zn4Ga", "space_group": "P-4m2", "property": "electric field gradients and quadrupole couplings", "method": {"name": "r²SCAN", "program": "dft", "known_error": "In our tests on 74 crystals, 83 quadrupole couplings of various elements lay typically 10% from the measured ones, and within 25% four times in five, though small ones can be far off."}, "notes": ["The gradients are for atoms at rest. Vzz is the tensor's principal value of largest size. A coupling is the size of eQVzz/h, for the isotope's tabulated quadrupole moment Q (Stone, IAEA, INDC(NDS)-0833, 2021). A site's number counts its element's sites in the structure's order."], "structure": {"cell": {"a": 4.387, "c": 10.759}, "sites": [["La", "2g", 0, 0.5, 0.2444], ["Ag", "1a", 0, 0, 0], ["Ag", "2g", 0, 0.5, 0.6319], ["Zn", "1c", 0.5, 0.5, 0.5], ["Zn", "1d", 0, 0, 0.5], ["Zn", "2g", 0, 0.5, 0.8705], ["Ga", "1b", 0.5, 0.5, 0]], "relaxed_in": "r²SCAN", "starting_structure": "a calculated one from the Alexandria database"}, "values": {"sites": {"La": {"Vzz_1e21_V_per_m2": 5.17, "asymmetry": 0.24, "isotope": "139La", "quadrupole_coupling_size_MHz": 25.8, "highest_NQR_line_MHz": 5.49}, "Ag1": {"Vzz_1e21_V_per_m2": -0.07, "asymmetry": 0.0}, "Ag2": {"Vzz_1e21_V_per_m2": -3.13, "asymmetry": 0.5}, "Zn1": {"Vzz_1e21_V_per_m2": -1.81, "asymmetry": 0.0, "isotope": "67Zn", "quadrupole_coupling_size_MHz": 5.35, "highest_NQR_line_MHz": 1.6}, "Zn2": {"Vzz_1e21_V_per_m2": -0.88, "asymmetry": 0.0, "isotope": "67Zn", "quadrupole_coupling_size_MHz": 2.59, "highest_NQR_line_MHz": 0.776}, "Zn3": {"Vzz_1e21_V_per_m2": 1.31, "asymmetry": 0.5, "isotope": "67Zn", "quadrupole_coupling_size_MHz": 3.88, "highest_NQR_line_MHz": 1.11}, "Ga": {"Vzz_1e21_V_per_m2": -5.64, "asymmetry": 0.0, "Vzz_axis": "along c", "isotope": "69Ga", "quadrupole_coupling_size_MHz": 23.3, "highest_NQR_line_MHz": 11.7}}}, "ground_state": {"method": "r²SCAN", "program": "dft", "energy_above_hull_meV_per_atom": 71, "magnetic_order": "none"}, "notes_on_the_results": {"notes": ["By Löwdin's projections, Ga's p orbital along the axis of Vzz holds 1.08 electrons, and the two across it 1.00 each on average. These counts move charge from anions to cations, so they compare only between sites with like neighbours, and to about 0.03 electron. In our tests an imbalance of under 0.2 electron followed the gradient poorly.", "At La, Ag1, Ag2, Zn1, Zn2 and Zn3, a coarser mesh of k-points may change the gradient by up to a quarter, or by 0.04 × 10²¹ V/m² where it is small."]}, "run_times": {"this_property": ["r²SCAN single point with electric field gradients, 2 runs (10 atoms): 16 s (968 k-points) and 36 s (1,960 k-points) on 16 vCPUs (AMD EPYC).", "r²SCAN single point (10 atoms, 432 k-points): 48 s on 4 vCPUs (AMD EPYC).", "Together these used 17 vCPU-minutes."]}}